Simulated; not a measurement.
{"formula": "MgZn4O5", "space_group": "P3m1", "property": "point defect", "of": {"defect": "O vacancy", "site": ["O", "1b", "1/3", "2/3", 0.8227]}, "method": {"name": "DD-RSH-CAM supercell at one k-point, with the atoms held where r²SCAN left them after a search in PBEsol, and corrected for its size", "program": "VASP 6.6.1, with our DFT code for the band gap and the permittivities, and pydefect 0.10.1 for the correction", "known_error": "Seven anion vacancies' levels were 0.2 eV from measured ones on average."}, "notes": ["The exact exchange is cut off at 8.0 Å, the radius of a sphere of the supercell's volume, but the nearest images lie only 9.7 Å apart. A bond's or an ion's electrons spread over an Å or two, so they partly exchange with their own copies, which lowers the valence band, and can put a level in DD-RSH-CAM too high in the gap by perhaps 0.2 eV.", "The remaining notes are on the crystal's structure and ground state.", "The gap of an oxide of Zn, Cd, In or tetravalent Sn in r²SCAN is often half the real one."], "caution": "Some of these results are doubtful; see the notes after them.", "values": {"stable_charges": null, "transition_levels": null}, "structure": {"cell": {"a": 3.245, "c": 25.895}, "sites": [["Mg", "1a", 0, 0, 0], ["Mg", "1a", 0, 0, 0.1993], ["Zn", "1a", 0, 0, 0.3981], ["Zn", "1a", 0, 0, 0.5985], ["Zn", "1a", 0, 0, 0.799], ["Zn", "1b", "1/3", "2/3", 0.0984], ["Zn", "1b", "1/3", "2/3", 0.2978], ["Zn", "1b", "1/3", "2/3", 0.4983], ["Zn", "1b", "1/3", "2/3", 0.6988], ["Zn", "1b", "1/3", "2/3", 0.8992], ["O", "1a", 0, 0, 0.1229], ["O", "1a", 0, 0, 0.3215], ["O", "1a", 0, 0, 0.522], ["O", "1a", 0, 0, 0.7224], ["O", "1a", 0, 0, 0.9235], ["O", "1b", "1/3", "2/3", 0.0221], ["O", "1b", "1/3", "2/3", 0.2214], ["O", "1b", "1/3", "2/3", 0.4218], ["O", "1b", "1/3", "2/3", 0.6222], ["O", "1b", "1/3", "2/3", 0.8227]], "relaxed_in": "r²SCAN", "starting_structure": "a calculated one from the Materials Project"}, "ground_state": {"method": "r²SCAN", "program": "our DFT code", "energy_above_hull_meV_per_atom": 22, "magnetic_order": "none"}, "notes_on_the_results": {"notes": ["Charges from +2 to 0 were calculated, in a supercell of 180 atoms whose images lie 9.7 Å apart. There, at one mean-value k-point, away from Γ, VASP relaxed nine defect structures with PBEsol, and then, with r²SCAN, the best at each charge that the defect held. A relaxation stops, often at its first step in the second functional, once it is predicted to gain under 4 meV more in the first or 8 meV in the second, and that gain is counted. One that runs out of steps may have up to 50 meV left. The size correction (after Kumagai and Oba) uses a static permittivity of 8.1 to 8.7 by axis. Of three sites it is on the one that is lowest at a charge of +2, by 0.06 and 1.61 eV in PBEsol. Its other charges were started only there, and on another site its levels may differ. Of the ten sites that O has, only three were calculated.", "VASP then ran DD-RSH-CAM on three of the defect's structures and on the perfect cell, with the atoms held. Those are the states that were stable in r²SCAN or might become so, and the hybrid hasn't tested any other charge. The valence-band top is the perfect cell's highest level, moved by r²SCAN's step from its k-point to the true top, and the gap of 4.4 eV is DD-RSH-CAM's by our DFT code. DD-RSH-CAM's share of exact exchange falls from 100% at short range to 25% at long range, which is the inverse of the crystal's electronic permittivity, and is half way between at 0.4 Å.", "Its levels in DD-RSH-CAM aren't settled, since the exact exchange reaches too far for a supercell of this shape.", "Counting from the valence-band top, the study from r²SCAN's energies, in HSE06's gap of 2.7 eV, has (+2/0) at 1.54 eV. That puts (+2/0) 1.18 eV below HSE06's conduction-band bottom.", "These further numbers aren't settled. By DD-RSH-CAM's own states, at +2, +1 and 0, (+2/0) lies 1.50 eV below the conduction-band bottom."]}, "run_times": {"this_property": ["Our DFT code, r²SCAN DFPT permittivity and Born charges with their ground state (20 atoms, 144 k-points, further k-points of its own for the field's response): 56 s on 16 vCPUs (AMD EPYC).", "Our DFT code, RPA@r²SCAN dielectric matrix at one q-point with its ground state (20 atoms, 9 k-points, 985 empty bands, 150 eV screening cutoff): 44 s on 16 vCPUs (AMD EPYC).", "Our DFT code, DD-RSH-CAM single point (20 atoms, 144 k-points): 3.5 min on 16 vCPUs (Intel Xeon).", "Our DFT code, r²SCAN single point (20 atoms, 49 k-points): 9 s on 4 vCPUs (AMD EPYC).", "Our DFT code, HSE06 single point (20 atoms, 144 k-points): 2.2 min on 16 vCPUs (AMD EPYC).", "Our DFT code, r²SCAN single point with band energies (20 atoms, 144 k-points, bands at 4 k-points): 19 s on 4 vCPUs (AMD EPYC).", "Our DFT code, r²SCAN DFPT Γ-point phonons, permittivity and Born charges with their ground state (20 atoms, 144 k-points, further k-points of its own for the field's response): 92 s on 16 vCPUs (AMD EPYC).", "pydefect, finite-size charge corrections, 10 runs: 3 to 5 s each on 4 vCPUs, summing to 39 s.", "Its runs, timed or not, include those on the perfect crystal, and the semilocal search for the defect's structures."]}}